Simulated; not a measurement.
{"formula": "RbCrP2O7", "space_group": "P2_1/c", "property": "effective masses", "method": {"name": "r²SCAN+U without spin–orbit coupling or phonons, as the bare bands' conductivity masses, averaged over each edge's carriers at 300 K", "program": "The DFT code and BoltzTraP2 26.3.1"}, "notes": ["A carrier's mass is the harmonic mean over directions.", "The distance to the next band is the least at one k-point, among the states within 0.1 eV of the edge.", "The moments are held in their order, which a real crystal may have lost at 300 K. Another order, even of nearly the same energy, can halve or double a heavy mass.", "Values are capped at 50 mₑ. A heavier mass is only rough, and the interpolation's noise can make it far too light.", "These masses can depend strongly on the U, and with the same U two codes differed by a quarter in one of our tests. Real carriers in such a crystal may hop as small polarons, which are left out.", "Coordinates of k are in the reciprocal axes of the conventional cell.", "The remaining notes are on the crystal's structure and ground state.", "In our tests on oxides, the gap in r²SCAN with a U missed measured ones by 0.5 eV on average, and was about as often too wide as too narrow.", "r²SCAN+U can choose the wrong magnetic order, or give one to a crystal that really has none."], "caution": "Some of these results are doubtful; see the notes after them.", "values": {"electron_mass_mₑ": 4.2, "electron_masses_by_direction_mₑ": {"along b": 2.0, "along a": 4.7, "normal to the ab plane": "over 50"}, "electron_density_of_states_mass_mₑ": 5.9, "effective_density_of_conduction_states_at_300_K_per_cm3": 3.6e+20, "conduction_bottom_at": "zone-boundary point k = (0, 0, 0.5)", "distance_to_the_next_conduction_band_of_its_spin_eV": 0.0, "hole_mass_mₑ": 9.0, "hole_masses_by_direction_mₑ": {"along b": 6.4, "at 3° from a": 10, "at 3° from the normal to the ab plane": 12}, "hole_density_of_states_mass_mₑ": 13, "effective_density_of_valence_states_at_300_K_per_cm3": 1.2e+21, "valence_top_at": "zone-boundary point k = (0.5, 0.5, −0.5)", "distance_to_the_next_valence_band_of_its_spin_eV": 0.0}, "structure": {"cell": {"a": 7.485, "b": 9.921, "c": 8.255, "beta": 106}, "sites": [["Rb", "4e", 0.185, 0.1864, 0.0506], ["Cr", "4e", 0.2373, 0.6005, 0.2608], ["P", "4e", 0.1309, 0.5964, 0.8327], ["P", "4e", 0.4339, 0.6328, 0.6887], ["O", "4e", 0.009, 0.5014, 0.2747], ["O", "4e", 0.0866, 0.7372, 0.758], ["O", "4e", 0.1454, 0.5898, 0.0166], ["O", "4e", 0.3189, 0.6037, 0.5111], ["O", "4e", 0.3299, 0.5537, 0.8089], ["O", "4e", 0.3706, 0.0757, 0.7663], ["O", "4e", 0.4439, 0.7188, 0.2402]], "relaxed_in": "r²SCAN+U (U = 1 eV on Cr)", "starting_structure": "a measured one from the Crystallography Open Database"}, "ground_state": {"method": "r²SCAN+U", "program": "dft", "energy_above_hull_meV_per_atom": 0, "magnetic_order": "antiferromagnetic"}, "notes_on_the_results": {"notes": ["Electrons, whose edge lies at the zone-boundary point k = (0, 0, 0.5): 2.03 mₑ along b, 4.66 along a and 210 normal to the ab plane, with a harmonic mean of 4.21. Their density-of-states mass, with all bands and valleys, is 5.94 mₑ. At the edge's own wavevector, the next band of its spin lies 0.14 eV higher. Among the states within 0.1 eV of the edge, that vertical distance falls to zero.", "Two bands of one spin meet at the valence top, to within 5 meV."], "on_the_method": {"known_error": "We have no test on magnets or on bands as narrow as its electrons' and holes', whose masses depend strongly on the functional and the U, and whose real carriers often hop as small polarons."}}, "run_times": {"this_property": ["r²SCAN+U single point with band energies, 6 runs (44 atoms, 72 k-points, spin-polarised): from 70 s (bands at 2 k-points) to 8.1 min (bands at 320 k-points) on 16 vCPUs (AMD EPYC), summing to 29 min.", "BoltzTraP2, band interpolation and Boltzmann transport (44 atoms, 20 bands, 469 irreducible k-points): 5 s on 4 vCPUs (AMD EPYC).", "Together these used 7.7 vCPU-hours."]}}